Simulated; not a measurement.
{"formula": "NbMoO4", "space_group": "Cmmm", "property": "band gap and magnetic moments under pressure", "method": {"name": "r²SCAN+U (U = 2.7 eV on Mo), from cells of slightly less and more volume with the shape and atoms relaxed, at 0 K", "program": "dft", "known_error": "In our tests of r²SCAN on nine mostly stiff crystals without moments, the gap's dE/d ln V was on average 1.0 eV from the measured one and its dE/dP 7 meV per GPa, though a soft crystal's error per GPa can be many times that, and those tests say nothing of a magnet's slopes."}, "notes": ["The remaining notes are on the crystal's structure and ground state.", "The gap in r²SCAN+U may be too narrow, but a U on Mo or W can also open a gap in a crystal that is really a metal.", "r²SCAN+U can choose the wrong magnetic order, or give one to a crystal that really has none."], "caution": "The crystal's structure or ground state is in some doubt; see the notes after the results.", "values": {"gap_slope_with_pressure_meV_per_GPa": -17.4, "gap_slope_with_log_volume_eV": 3.8, "least_direct_gap_slope_with_log_volume_eV": 3.47, "log_moment_slope_with_log_volume": 0.32, "hydrostatic_bulk_modulus_GPa": 218}, "structure": {"cell": {"a": 6.738, "b": 6.817, "c": 3.126}, "sites": [["Nb", "2a", 0, 0, 0], ["Mo", "2c", 0.5, 0, 0.5], ["O", "4g", 0.2902, 0, 0], ["O", "4j", 0, 0.187, 0.5]], "relaxed_in": "r²SCAN+U (U = 2.7 eV on Mo)", "starting_structure": "a calculated one from the Materials Project"}, "ground_state": {"method": "r²SCAN+U", "program": "dft", "energy_above_hull_meV_per_atom": 13, "band_gap_eV": 0.84, "magnetic_order": "antiferromagnetic"}, "notes_on_the_results": {"notes": ["With 2% less and more volume (steps of 0.02 in ln V), and the shape and atoms relaxed, in the same magnetic order, the pressure changes by +4.58 and −4.15 GPa, which is a bulk modulus of 218 GPa. Each 1% of volume changes a by 0.32%, b by 0.45% and c by 0.22%.", "The r²SCAN+U gap changes by −75 meV when squeezed and by +77 meV when stretched, so dE/d ln V is 3.80 eV and dE/dP is −17.4 meV per GPa.", "The least direct gap changes by −68 meV when squeezed and by +70 meV when stretched, so its dE/d ln V is 3.47 eV and its dE/dP is −15.9 meV per GPa.", "The integral of the spin density's size, which is 0.48 μB per atom, changes by −0.65% when squeezed and by +0.64% when stretched, so d ln m/d ln V is 0.32.", "The remaining notes are on the crystal's structure and ground state.", "The crystal lies 13 meV per atom above another structure of this formula, one from our own calculations in space group I4_1md.", "A U works against bonds between atoms of Mo or W, and favours moments in their place: in our tests with r²SCAN, it removed the pairs of MoO₂'s measured structure, and took the real La₂Mo₂O₇ from 9 to 67 meV per atom above the hull. Here such atoms have moments and lie near enough to bond, so those moments, the structure and any gap may be false, and the crystal may seem more stable than it is."]}, "run_times": {"this_property": ["r²SCAN+U relaxation in a fixed cell, 6 runs (12 atoms, 256 k-points, spin-polarised): from 8 s (1 step) to 36 s (4 steps) on 16 vCPUs, summing to 2.4 min.", "r²SCAN+U single point with band energies, 3 runs (12 atoms, 256 k-points, bands at 47 k-points, spin-polarised): 6 to 11 s each on 16 vCPUs, summing to 23 s.", "Together these used 45 vCPU-minutes."]}}